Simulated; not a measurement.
{"formula": "Pd6BiSe2", "space_group": "I4mm", "property": "relaxed structure and formation energy", "method": {"name": "r²SCAN", "program": "dft", "known_error": "On compounds other than oxides and halides in our tests, it missed measured formation enthalpies by 0.06 eV per atom and volumes by 1.6% on average. Its competing phases and elements may have used any of our builds. Put on one zero, their energies agreed within 0.13 meV per atom in nine of ten, but about one magnetic run in fifty ended in another state."}, "notes": ["A learned potential took the relaxation's first steps, and DFT finished it. No distortion of lower symmetry was looked for, except any that an order of spins or orbitals brings, so the crystal may be unstable against one.", "The values with spin–orbit coupling rest on a further run, with no atom moved. All the others leave it out. In our tests on four compounds of Pb, formation energies lay 0.12 eV per atom below measured enthalpies on average without the coupling, and 0.03 below with it.", "The hull is built from a list of measured and predicted phases of these elements, in the same method. Most of those were relaxed by a learned potential and then loosely by DFT, which in a few left the potential's cell as it was.", "In our tests the cohesive energies of 22 transition metals missed by 0.4 eV per atom on average, and a compound carries its elements' errors in proportion.", "Without spin–orbit coupling, which lowers free atoms of Tl, Pb, Bi and Po, the cohesive energy is too high.", "The states at the Fermi level are averaged over about 0.1 eV.", "A label such as Pd1 counts that element's sites, in the structure's order.", "The formation energy is relative to fcc Pd (ferromagnetic in r²SCAN, unlike the real metal; the moments lower that metal by about 10 meV per Pd atom), rhombohedral Bi and trigonal Se.", "Our list of phases has no other structure of this formula, so none was compared."], "structure": {"cell": {"a": 4.089, "c": 19.923}, "sites": [["Pd", "2a", 0, 0, 0], ["Pd", "2a", 0, 0, 0.2964], ["Pd", "4b", 0, 0.5, 0.1036], ["Pd", "4b", 0, 0.5, 0.3963], ["Bi", "2a", 0, 0, 0.4993], ["Se", "2a", 0, 0, 0.1752], ["Se", "2a", 0, 0, 0.8186]], "relaxed_in": "r²SCAN", "before_relaxation": {"source": "a calculated one, made by putting other elements into a structure from the Materials Project or the Crystallography Open Database and relaxing it with the learned potential PET-OMat", "space_group": "I4mm", "cell": {"a": 4.093, "c": 20.34}, "sites": [["Pd", "2a", 0, 0, 0], ["Pd", "2a", 0, 0, 0.2942], ["Pd", "4b", 0, 0.5, 0.1037], ["Pd", "4b", 0, 0.5, 0.394], ["Bi", "2a", 0, 0, 0.4967], ["Se", "2a", 0, 0, 0.1745], ["Se", "2a", 0, 0, 0.8163]]}}, "values": {"formation_energy_eV_per_atom": -0.232, "energy_above_hull_meV_per_atom": 61, "cohesive_energy_eV_per_atom": 3.78, "band_gap_eV": 0.0, "states_at_fermi_level_per_eV_per_atom": 0.64, "unenhanced_sommerfeld_coefficient_mJ_per_K2_per_mol_of_atoms": 1.51, "density_g_per_cm3": 10.02, "volume_Å3_per_atom": 18.51, "magnetic_order": "none", "formation_energy_with_spin_orbit_eV_per_atom": -0.204, "band_gap_with_spin_orbit_eV": 0.0, "states_at_fermi_level_with_spin_orbit_per_eV_per_atom": 0.65, "dimensions_of_bonding": 3, "is_polar": true, "nearest_neighbours_Å": {"Pd–Se": 2.41, "Pd–Bi": 2.89}, "neighbours": {"Pd1": "4 Bi at 2.89 Å and 8 Pd at 2.91 Å [cuboctahedron]", "Pd2": "5 Se (1 at 2.41 and 4 at 2.93 Å) and 4 Pd at 2.85 Å", "Pd3": "2 Se at 2.49 Å (110° apart), 6 Pd (4 at 2.89 and 2 at 2.91 Å) and 2 Bi at 2.92 Å", "Pd4": "2 Se at 2.56 Å (106° apart), 8 Pd (2 at 2.85, 4 at 2.89 and 2 at 2.91 Å) and 2 Bi at 2.90 Å", "Bi": "12 Pd (4 at 2.89, 4 at 2.90 and 4 at 2.92 Å) [cuboctahedron]", "Se1": "5 Pd (1 at 2.41 and 4 at 2.49 Å)", "Se2": "8 Pd (4 at 2.56 and 4 at 2.93 Å)"}, "lowest_mixture_of_other_formulas": [{"formula": "Pd17Se15", "space_group": "Pm-3m", "share_of_atoms": 0.474, "formation_energy_eV_per_atom": -0.375, "structure_is_from": "the Materials Project"}, {"formula": "Pd3Bi", "space_group": "Pmma", "share_of_atoms": 0.281, "formation_energy_eV_per_atom": -0.239, "structure_is_from": "the Materials Project"}, {"formula": "Pd5Bi", "space_group": "C2/m", "share_of_atoms": 0.244, "formation_energy_eV_per_atom": -0.195, "structure_is_from": "Alexandria"}], "energy_above_that_mixture_meV_per_atom": 61}, "notes_on_the_results": {"notes": ["Through its 5 Se, Pd2 shares edges with 8 Pd, and corners with 16 Pd (Pd–Se–Pd 125 to 163°). Through its 2 Se, Pd3 shares corners with 8 Pd (Pd–Se–Pd 71 to 125°). Through its 2 Se, Pd4 shares edges with 2 Pd, and corners with 10 Pd (Pd–Se–Pd 69 to 130°). That count leaves out Bi.", "No lower state came from starting with parallel or opposed spins."]}, "run_times": {"relaxation_and_ground_state": ["The learned potential PET-MAD, first guess at the structure, which DFT may not use (9 atoms): 10 s on 4 vCPUs (Intel Xeon).", "r²SCAN single point, 9 runs: from 15 s (9 atoms, 243 k-points, spin-polarised, light settings) to 63 s (18 atoms, 100 k-points, spin-polarised, light settings) on 4 vCPUs (AMD EPYC), summing to 4.1 min.", "r²SCAN single point, 2 runs (18 atoms, 100 k-points, spin-polarised, light settings): 21 to 25 s each on 16 vCPUs (AMD EPYC).", "r²SCAN relaxation (9 atoms, 243 k-points, 6 steps): 36 s on 4 vCPUs (AMD EPYC).", "r²SCAN relaxation (9 atoms, 576 k-points, 5 steps): 16 s on 16 vCPUs (AMD EPYC).", "r²SCAN single point with band energies (9 atoms, 256 k-points, bands at 157 k-points): 15 s on 16 vCPUs (AMD EPYC).", "r²SCAN single point with density of states (9 atoms, 147 k-points, 1,176-point k-mesh for the density of states): 35 s on 4 vCPUs (AMD EPYC).", "r²SCAN+SOC single point with density of states (9 atoms, 147 k-points, 1,176-point k-mesh for the density of states): 36 s on 16 vCPUs (AMD EPYC).", "Together these used 52 vCPU-minutes."]}}